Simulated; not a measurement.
{"formula": "CsMoO2(NO3)3", "space_group": "C2", "property": "band gap", "method": {"name": "HSE06, without phonons or spin–orbit coupling, but for the values that name the coupling", "program": "dft"}, "notes": ["The nitrate ion also absorbs light near 4.1 eV, by an excitation within the ion, which a band gap leaves out (in water at 303 nm: Holliman et al., 2017, Sci. Rep. 7, 11105).", "Coordinates of k are in the reciprocal axes of the conventional cell."], "values": {"band_gap_eV": 4.42, "gap_type": "direct", "valence_top_at": "zone-boundary point k = (1, 0, −0.5)", "conduction_bottom_at": "zone-boundary point k = (1, 0, −0.5)", "least_direct_gap_eV": 4.42, "band_gap_with_spin_orbit_eV": 4.41}, "structure": {"cell": {"a": 13.052, "b": 8.397, "c": 10.012, "beta": 114.56}, "sites": [["Cs", "2a", 0, 0, 0], ["Cs", "2b", 0, 0.3918, 0.5], ["Mo", "4c", 0.1951, 0.8877, 0.7113], ["N", "4c", 0.1243, 0.5866, 0.2161], ["N", "4c", 0.1535, 0.0261, 0.4169], ["N", "4c", 0.1765, 0.3521, 0.958], ["O", "4c", 0.0386, 0.6616, 0.1844], ["O", "4c", 0.0938, 0.2954, 0.8605], ["O", "4c", 0.0919, 0.9415, 0.7615], ["O", "4c", 0.115, 0.1327, 0.3281], ["O", "4c", 0.1363, 0.0444, 0.5402], ["O", "4c", 0.1458, 0.4621, 0.2998], ["O", "4c", 0.1543, 0.7141, 0.6192], ["O", "4c", 0.1939, 0.2998, 0.0955], ["O", "4c", 0.1997, 0.6189, 0.1718], ["O", "4c", 0.2029, 0.9084, 0.4047], ["O", "4c", 0.2422, 0.4457, 0.9457]], "relaxed_in": "r²SCAN", "starting_structure": "a calculated one from the Materials Project"}, "ground_state": {"method": "r²SCAN", "program": "dft", "energy_above_hull_meV_per_atom": 0, "band_gap_eV": 3.07, "magnetic_order": "none"}, "notes_on_the_results": {"notes": ["The gap with spin–orbit coupling is HSE06's, less the 0.01 eV that the coupling takes from the gap in r²SCAN on this structure."], "on_the_method": {"known_error": "In our tests on 35 oxides of early transition metals to which it gave over 4 eV, HSE06's gap was always wider than the measured one, mostly an edge of absorption, by 1.0 eV on average."}}, "run_times": {"this_property": ["HSE06 single point with band energies (32 atoms, 12 k-points, bands at 4 k-points): 48 s on 16 vCPUs (AMD EPYC).", "r²SCAN+SOC single point with band energies (32 atoms, 18 k-points, with a search for the band edges over many further k-points): 79 s on 16 vCPUs (AMD EPYC).", "Together these used 34 vCPU-minutes.", "Of these, the runs added for a study of the band edges with spin–orbit coupling (methods run: r²SCAN+SOC) used 21 vCPU-minutes.", "A calculation may also rest on runs that weren't added for it."]}}